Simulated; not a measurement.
{"formula": "ZrRuGa5", "space_group": "P4/mmm", "property": "orbital make-up of the electronic states", "method": {"name": "r²SCAN, with Löwdin's projections of the states", "program": "our DFT code", "known_error": "In our tests on 61 crystals, our DFT code and VASP agreed within 0.05 eV on a centre and 1 point on a share nine times in ten, but another choice of orbitals often changes a share by 10 to 60% of itself, and typically moves a centre by 0.1 eV, or by 0.3 for an early metal's d and 0.7 for a metal's p."}, "notes": ["Our DFT code projects the states on free atoms' orbitals, made orthogonal by Löwdin's method, and our own script averages over energy, so counts and shares are approximate.", "A shell's centre is the mean energy of the middle 80% of its filled states, over all its element's atoms, and its marks are the means around their 10% and 90% points. Its count includes its share of the bonds, so a formally empty shell has one too.", "Energies are from the Fermi level, and states are counted down to −12 eV, or −17 for Zr 4d, Ga 4s and Ga 4p. A shell may have gaps between its marks, so its centre is a mean and needn't be a level. Weight in a distant band can pull a mark far out, and the centre too.", "Densities of states are of both spins, and are converged to about 5%, except beside narrow peaks and in dips. Those at the Fermi level are averaged over about 0.1 eV, so beside a steep edge they take in its tail.", "The rest of the states lies in shells that aren't named, such as most elements' outer s, or in no orbital, as between the atoms. Most metals' empty p shells aren't projected on, so their neighbours' counts and shares take in part of that weight."], "values": {"filled_shells": {"Zr 4d": {"electrons_per_atom": 3.3, "centre_eV": -2.83, "lower_mark_eV": -6.8, "upper_mark_eV": -0.7}, "Ru 4d": {"electrons_per_atom": 7.6, "centre_eV": -2.68, "lower_mark_eV": -5.2, "upper_mark_eV": -0.9}, "Ga 4s": {"electrons_per_atom": 1.0, "centre_eV": -6.99, "lower_mark_eV": -9.9, "upper_mark_eV": -3.4}, "Ga 4p": {"electrons_per_atom": 2.0, "centre_eV": -4.02, "lower_mark_eV": -8.6, "upper_mark_eV": -1.1}}, "states_at_the_fermi_level_per_eV_per_atom": 0.33, "mean_states_per_eV_per_atom_in_ranges_from_the_fermi_level": {"−1.5 to 0 eV": 0.38, "−0.3 to 0 eV": 0.33, "0 to 0.3 eV": 0.33, "0 to 1.5 eV": 0.4}, "shares_at_the_fermi_level_percent": {"Ga 4p": 43, "Ru 4d": 26, "Zr 4d": 22, "Ga 4s": 7, "the rest": 3}, "states_at_the_fermi_level_per_eV_per_atom_of_its_element": {"Zr 4d": 0.5, "Ru 4d": 0.59, "Ga 4s": 0.032, "Ga 4p": 0.2}}, "structure": {"cell": {"a": 4.183, "c": 6.746}, "sites": [["Zr", "1a", 0, 0, 0], ["Ru", "1b", 0, 0, 0.5], ["Ga", "1c", 0.5, 0.5, 0], ["Ga", "4i", 0, 0.5, 0.299]], "relaxed_in": "r²SCAN", "starting_structure": "a calculated one from the Alexandria database"}, "ground_state": {"method": "r²SCAN", "program": "our DFT code", "energy_above_hull_meV_per_atom": 32, "magnetic_order": "none"}, "notes_on_the_results": {"notes": ["Within 1.5 eV of the Fermi level the density of states, per eV and atom and averaged over about 0.1 eV, is highest (0.72) at the lower end of that range. Within 1.5 eV of the Fermi level it is lowest (0.32) at +1.05 eV."]}, "run_times": {"this_property": ["Our DFT code, r²SCAN single point with density of states (7 atoms, 486 k-points, 2,560-point k-mesh for the density of states): 40 s on 4 vCPUs (AMD EPYC)."]}}